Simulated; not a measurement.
{"material": "amorphous Hf₈₀Si₁₅Al₅ oxide", "family": "amorphous high-κ oxides", "design": {"base": "Hf", "second": "Al", "second_percent": 5, "third": "Si", "third_percent": 15, "fourth": null, "fourth_percent": 0, "nitrogen": 0}, "nominal_atomic_percent": {"Al": 1.68, "Hf": 26.89, "O": 66.39, "Si": 5.04}, "method": "One cell of this glass, which learned potentials quenched from the melt and DFT then relaxed. One cell's values scatter about the glass's. Springs kept the hot anions from pairing. So fast a quench leaves more disorder than a real glass has, and the composition may really crystallise or unmix. VASP then calculated the cells in r²SCAN+rVV10 at one k-point, without spin. A cell counts as relaxed if no force is over 0.15 eV/Å. A learned potential proposes how the ions follow a strain or a field, and directions in which it slides are pinned. That can leave one cell's modulus a fifth too high. The moduli are Voigt's averages, an upper bound. Neighbours are counted within 1.32 times the cation's usual distance to its three nearest anions, and their means are over the cations. The mean bond length averages each kind of bond's median. The formation energy is from the elements' crystals and molecules, whose runs had their own cutoff and k-meshes, with no correction. The electrons' responses are plain r²SCAN's. The spectrum is of independent electrons on a finer mesh, with the empty bands raised by HSE06's shift. Tauc's line is fitted where α is 30,000 to 200,000 per cm, and no gap is given where it ends well below the cells' lowest transitions. The index is at 633 nm, from ε∞ in a finite field, with that spectrum's dispersion.", "check_against_measurements": {"summary": "Against measurements on dense films and bulk glasses of oxides and oxynitrides, this method's mean error, and its root-mean-square error in a change, were: density 1% low and 5% (45 cases); Young's modulus 18% low and 21% (29 cases); index 1% high and 3% (34 cases); dielectric constant κ 3% low and 37% (76 cases); Tauc gap 13% low and 23% (31 cases, and 1 with no value). Over amorphous materials of all sorts, they were 1% high and 2% for 50 bond lengths, and 1% high and 13% for 53 coordination numbers. No formation energy or thermal conductivity was compared.", "properties": {"density": {"bar": "met", "least_change_taken_as_resolved": "12%"}, "Young's modulus": {"bar": "missed, with an error in a change of 21% (23% among films), against a bar of 11% and 64% for predicting no change", "least_change_taken_as_resolved": "26%"}, "refractive index": {"bar": "missed, with an error in a change of 4.1% among films, against a bar of 3.5% and 19% for predicting no change", "least_change_taken_as_resolved": "7%"}, "dielectric constant κ": {"bar": "missed, with an error in a change of 37% (45% among films), against a bar of 15% and 90% for predicting no change", "least_change_taken_as_resolved": "57%"}, "Tauc gap": {"bar": "missed, with an error in a change of 23%, against a bar of 9% and 39% for predicting no change", "least_change_taken_as_resolved": "26%"}, "mean bond length": {"bar": "missed, with an error in a change of 2.7% among films, against a bar of 2% and 22% for predicting no change", "least_change_taken_as_resolved": "4%"}, "mean coordination number": {"bar": "missed, with an error in a change of 13% (15% among films), against a bar of 10% and 69% for predicting no change", "least_change_taken_as_resolved": "17%"}}}, "atoms_in_the_cell": {"Al": 2, "Hf": 27, "O": 67, "Si": 5}, "density_g_per_cm3": 8.362, "youngs_modulus_gpa": 126.443, "mean_coordination": 6.0, "mean_bond_length_angstrom": 2.048, "formation_energy_ev_per_atom": -3.581, "static_dielectric_constant": 16.335, "refractive_index": 2.014, "tauc_gap_ev": 5.608, "bulk_modulus_gpa": 129.124, "shear_modulus_gpa": 47.293, "electronic_dielectric_constant": 3.949, "hse06_gap_between_levels_at_gamma_ev": 5.485, "failures": [], "structure_from_the_learned_potential": {"cubic_cell_side_angstrom": 10.67, "positions_angstrom": {"Al": [[4.225, 3.528, 4.236], [4.544, 7.46, 9.363]], "Hf": [[9.43, 6.279, 3.322], [4.274, 6.302, 6.558], [2.212, 10.134, 10.061], [8.593, 5.911, 8.038], [6.159, 2.913, 6.716], [0.828, 8.77, 4.152], [8.49, 0.61, 1.209], [6.998, 5.61, 5.16], [5.622, 10.007, 6.73], [8.042, 0.185, 4.557], [5.815, 1.319, 9.81], [6.883, 6.212, 0.232], [3.916, 10.653, 3.949], [9.504, 2.812, 6.032], [1.077, 5.475, 8.551], [0.433, 4.092, 1.552], [4.051, 7.017, 3.051], [1.486, 5.571, 4.896], [8.329, 3.375, 10.055], [7.752, 9.11, 9.463], [4.914, 9.598, 1.031], [3.173, 2.024, 1.721], [2.269, 2.806, 6.899], [10.036, 7.609, 0.605], [9.351, 8.442, 6.552], [4.195, 4.635, 0.713], [6.887, 3.344, 2.575]], "O": [[7.333, 5.022, 9.314], [0.746, 3.764, 5.954], [10.614, 6.958, 4.927], [9.723, 2.904, 0.853], [10.426, 6.86, 7.78], [2.244, 0.473, 1.087], [8.107, 4.186, 6.561], [2.784, 6.648, 9.195], [2.354, 3.816, 0.965], [5.813, 5.137, 6.88], [2.319, 5.786, 6.76], [4.803, 3.41, 2.372], [7.81, 7.868, 7.887], [2.373, 7.346, 4.29], [4.85, 7.847, 7.633], [9.826, 5.683, 1.462], [7.067, 2.162, 0.606], [2.911, 6.383, 1.367], [5.769, 10.667, 4.708], [3.614, 9.699, 5.814], [4.448, 2.708, 10.619], [6.71, 10.404, 0.377], [8.052, 7.358, 1.655], [7.514, 9.565, 6.054], [3.511, 9.012, 2.737], [7.815, 9.779, 2.78], [3.967, 3.464, 6.097], [5.415, 5.837, 1.894], [3.438, 1.95, 3.892], [5.101, 1.253, 7.138], [6.058, 8.086, 10.224], [5.738, 8.284, 2.461], [0.727, 0.51, 9.35], [1.546, 0.022, 3.883], [4.722, 0.59, 2.13], [1.013, 9.073, 6.233], [6.834, 2.649, 8.623], [2.71, 9.483, 8.227], [8.114, 4.708, 3.681], [10.178, 0.365, 2.248], [0.889, 6.068, 10.535], [9.422, 9.861, 8.136], [5.175, 6.725, 4.838], [7.754, 1.624, 2.986], [9.881, 4.47, 8.902], [7.515, 4.476, 1.031], [9.653, 9.521, 4.807], [3.57, 8.348, 10.65], [6.502, 10.367, 8.512], [2.012, 3.686, 8.579], [8.475, 6.535, 6.079], [4.238, 0.056, 10.093], [7.689, 1.777, 5.842], [7.665, 7.345, 4.039], [10.029, 1.558, 4.523], [8.846, 1.179, 9.788], [3.252, 5.016, 3.974], [1.195, 8.448, 0.08], [5.009, 5.803, 9.973], [8.623, 7.043, 9.961], [10.521, 7.963, 2.565], [0.267, 4.812, 3.471], [6.006, 3.69, 4.585], [9.162, 9.455, 0.256], [1.174, 2.405, 2.675], [2.011, 0.883, 6.723], [10.012, 1.779, 7.554]], "Si": [[2.252, 7.137, 0.034], [2.267, 9.95, 6.778], [9.95, 0.637, 8.707], [0.421, 1.116, 3.32], [7.307, 8.262, 2.771]]}}, "structure_relaxed_by_dft": {"cubic_cell_side_angstrom": 10.651, "positions_angstrom": {"Al": [[4.217, 3.537, 4.233], [4.54, 7.453, 9.341]], "Hf": [[9.412, 6.254, 3.306], [4.256, 6.287, 6.544], [2.2, 10.123, 10.044], [8.576, 5.907, 8.021], [6.153, 2.911, 6.706], [0.833, 8.759, 4.111], [8.491, 0.614, 1.21], [6.982, 5.6, 5.145], [5.62, 9.973, 6.719], [8.039, 0.185, 4.548], [5.814, 1.31, 9.799], [6.861, 6.209, 0.233], [3.919, 10.65, 3.951], [9.48, 2.82, 6.022], [1.075, 5.463, 8.529], [0.417, 4.06, 1.541], [4.046, 7.012, 3.051], [1.472, 5.571, 4.883], [8.303, 3.379, 10.033], [7.75, 9.103, 9.442], [4.882, 9.604, 1.03], [3.17, 2.019, 1.721], [2.262, 2.795, 6.884], [10.02, 7.581, 0.594], [9.354, 8.418, 6.523], [4.176, 4.624, 0.701], [6.869, 3.326, 2.559]], "O": [[7.309, 5.02, 9.293], [0.736, 3.775, 5.952], [10.588, 6.953, 4.913], [9.678, 2.853, 0.873], [10.416, 6.847, 7.762], [2.301, 0.397, 1.139], [8.087, 4.187, 6.555], [2.788, 6.627, 9.177], [2.336, 3.806, 0.957], [5.804, 5.136, 6.865], [2.299, 5.782, 6.75], [4.781, 3.412, 2.37], [7.803, 7.855, 7.865], [2.369, 7.342, 4.285], [4.847, 7.849, 7.61], [9.795, 5.646, 1.438], [7.044, 2.159, 0.619], [2.898, 6.38, 1.374], [5.77, 10.642, 4.703], [3.608, 9.676, 5.804], [4.437, 2.702, 10.607], [6.694, 10.387, 0.381], [8.046, 7.337, 1.652], [7.514, 9.549, 6.047], [3.512, 9.005, 2.748], [7.798, 9.761, 2.779], [3.954, 3.489, 6.093], [5.403, 5.827, 1.892], [3.427, 1.964, 3.904], [5.085, 1.254, 7.104], [6.045, 8.078, 10.198], [5.723, 8.267, 2.427], [0.723, 0.56, 9.38], [1.557, 0.03, 3.9], [4.739, 0.615, 2.143], [1.005, 9.043, 6.201], [6.823, 2.646, 8.613], [2.677, 9.442, 8.218], [8.099, 4.685, 3.666], [10.167, 0.328, 2.271], [0.891, 6.061, 10.511], [9.43, 9.84, 8.126], [5.169, 6.726, 4.836], [7.758, 1.625, 2.986], [9.861, 4.455, 8.904], [7.489, 4.47, 1.024], [9.64, 9.499, 4.779], [3.561, 8.337, 10.629], [6.495, 10.356, 8.491], [2.022, 3.678, 8.569], [8.467, 6.522, 6.059], [4.226, 0.065, 10.055], [7.679, 1.778, 5.838], [7.646, 7.32, 4.023], [10.02, 1.562, 4.525], [8.803, 1.163, 9.763], [3.249, 5.024, 3.975], [1.187, 8.438, 0.072], [4.999, 5.793, 9.95], [8.598, 7.036, 9.939], [10.511, 7.922, 2.546], [0.268, 4.797, 3.454], [5.995, 3.68, 4.576], [9.144, 9.434, 0.269], [1.173, 2.387, 2.656], [1.998, 0.871, 6.717], [10.004, 1.785, 7.541]], "Si": [[2.251, 7.132, 0.036], [2.254, 9.918, 6.761], [9.936, 0.645, 8.694], [0.426, 1.107, 3.329], [7.287, 8.247, 2.76]]}}, "run_times": ["melt and quench on the learned potential PET-MAD-S 1.6 (with VASP's single points, to correct its pressure), 6 runs (101 to 102 atoms): 6,762 to 8,358 s each on 4 vCPUs (AMD EPYC).", "r²SCAN+rVV10 relaxation in VASP, 6 runs (101 to 102 atoms): 305 to 486 s each on 16 vCPUs (AMD EPYC, Intel Xeon).", "r²SCAN response to a field in VASP, 4 runs (101 atoms): 855 to 2,008 s each on 16 vCPUs (AMD EPYC, Intel Xeon).", "r²SCAN+rVV10 force constants in VASP, 4 runs (101 atoms): 581 to 911 s each on 16 vCPUs (AMD EPYC).", "r²SCAN+rVV10 elastic constants in VASP, 6 runs (101 to 102 atoms): 770 to 1,486 s each on 16 vCPUs (AMD EPYC, Intel Xeon).", "HSE06 levels in VASP, 4 runs (101 atoms): 172 to 290 s each on 16 vCPUs (AMD EPYC, Intel Xeon).", "r²SCAN optical spectrum in VASP, 4 runs (101 atoms): 489 to 1,071 s each on 16 vCPUs (AMD EPYC, Intel Xeon)."]}